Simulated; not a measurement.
{"formula": "TaRhPt", "space_group": "Imm2", "property": "optical response and colour of a metal", "method": {"name": "r²SCAN", "program": "dft", "known_error": "In our tests on 21 metals, its reflectance near 633 nm missed the measured one by 4 percentage points in the median, but by 19 to 28 in copper, TiN and AuAl₂, and in an earlier test by 38 in VN."}, "notes": ["The spectrum is that of independent particles, without local fields or spin–orbit coupling. The free electrons' damping isn't calculated, but taken as 0.1 eV. The transitions between bands are smeared by 0.1 eV, and their lifetimes, which would smooth peaks and dips, are left out.", "A reflectance is a flat surface's at normal incidence, and the colour is that of its mirror reflection in daylight. They and ε are means over polarisations. The film is free-standing and has that mean ε, and the sunlight is AM1.5G. The sphere is far smaller than the wavelength, and a value for a range is a mean over photon energy. The dip is the lowest clear local minimum from 390 to 750 nm, and its place is only rough.", "The lowest plasmon is taken as the first energy at which ε₁ rises through zero with an ε₂ under 2, or under 5 if that zero is sharp."], "structure": {"cell": {"a": 2.859, "b": 3.782, "c": 8.569}, "sites": [["Ta", "2a", 0, 0, 0], ["Rh", "2a", 0, 0, 0.3431], ["Pt", "2a", 0, 0, 0.6696]], "relaxed_in": "r²SCAN", "starting_structure": "a calculated one from the Alexandria database"}, "values": {"unscreened_plasma_energy_of_free_electrons_eV": 5.38, "least_unscreened_plasma_energy_over_polarisations_eV": 4.12, "polarisation_of_plasmon_and_onset": "along a", "lowest_plasmon_eV": null, "interband_onset_eV": null, "reflectance_percent": {"450 nm": 54, "550 nm": 51, "633 nm": 52, "650 nm": 52}, "permittivity_at_633_nm": {"ε1": 6.9, "ε2": 19}, "dip_in_reflectance": {"wavelength_nm": 520, "reflectance_percent": 50}, "interband_ε2": {"0.5 eV": 50, "0.75 eV": 46, "1 eV": 40, "1.25 eV": 29, "1.5 eV": 23, "2 eV": 18, "3 eV": 28, "5 eV": 12}, "colour_CIELAB": {"L*": 77, "a*": 2, "b*": -3, "C*": 4}, "sunlight_absorbed_by_an_opaque_piece_percent": 41, "daylight_through_a_10_nm_film_percent": 22, "width_of_hyperbolic_range_eV": 0.0, "absorption_of_a_small_sphere_in_water_um2_per_um3": {"400 to 700 nm": 8.8, "700 to 1350 nm": 4.9}, "mean_interband_ε2_from_800_to_2500_nm": 37}, "ground_state": {"method": "r²SCAN", "program": "dft", "energy_above_hull_meV_per_atom": 69, "magnetic_order": "none"}, "notes_on_the_results": {"notes": ["The free electrons' plasma energy is 5.38 eV (6.9 along a, 4.8 along b and 4.1 along c). The plasmon is given for light polarised along a, where the crystal conducts best. That polarisation's ε₁ first rises through zero at 2.24 eV, but with an ε₂ of 19 that is too damped to count as a plasmon. That polarisation has no plasmon up to 24 eV.", "Up to 8 eV, the mean ε₂ of the transitions between bands has local peaks of 50 at 0.5 eV and 28 at 3.1 eV. For light polarised along a, the ε₂ of the transitions between bands is already over 1 at 0.3 eV, the lowest energy that is looked at, so no onset is given.", "At 633 nm, by axis, ε is −5.2 + 20i along a, 8.0 + 21i along b and 18 + 15i along c. Depending on the polarisation, it reflects 59% along a, 50% along b and 46% along c, a contrast of 13 points.", "The absorption of a small sphere of it in water has no strong, clear peak between 0.5 and 5 eV, but rises to 43 μm² per μm³ by 5 eV. The sphere's plasmon needs ε₁ near −3.5 and a small ε₂.", "From 1.23 eV to 2.24 eV, ε₁ is negative for one polarisation and positive for another, and that is the widest of several such stretches. But to count as hyperbolic it has to be larger in size than ε₂ in both, and no such range is 0.05 eV wide. Within that stretch it comes nearest at 1.84 eV, where ε is −9.5 + 24i along a, 6.3 + 20i along b and 15 + 14i along c."]}, "run_times": {"this_property": ["r²SCAN single point with independent-particle optics (3 atoms, 1,296 k-points, 56 bands, k·p interpolation between the k-points): 45 s on 4 vCPUs (AMD EPYC)."]}}